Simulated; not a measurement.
{"material": "Ti₂AlN on SiGe(001)", "family": "metallic compounds on silicon and germanium", "design": {"semiconductor": "SiGe", "face": "(001)", "contact": "Ti2AlN"}, "name": "Ti₂AlN on SiGe(001)", "semiconductor": "SiGe", "semiconductor_face": "(001)", "contact": "Ti2AlN", "contact_structure": "MAX phase", "contact_space_group": "P6_3/mmc", "spin": "none, so any magnetic order is left out", "terminating_element": null, "segregated_element": null, "method": "Periodic cells of alternating semiconductor and contact, each with two interfaces and its own orientation of the contact, which takes the strain. The learned potential PET-MAD chose each cell's endings and arrangement. Our DFT code then relaxed all but the semiconductor's middle in r²SCAN (PAW, 480 eV). A barrier joins r²SCAN's Fermi level to the bulk's HSE06 band edges through the electrostatic potential in that middle, with spin–orbit coupling in the valence edge. It and the interface energy are means of the cell's two interfaces. The interface energy is against the bulk semiconductor and the strained contact, whose strain energy is the learned potential's, at the chemical potentials given, which are in the middle of any range that is left free, and against the pure element for any added atoms. That with no reservoir has each cell at the potentials that favour it least, of those that the two crystals allow. A relaxation has settled once its forces are under 0.12 eV/Å and the next step promises under 0.03 eV, or once they are under 0.35 eV/Å and two steps have gained under 0.03 eV.", "check_against_measurements": {"summary": "This method failed its comparison with measurements on such contacts. Against published barriers of 12 compound contacts on Si and Ge, half of them sputtered nitrides and most with one reading, it was 0.30 eV off (root mean square). The difference between two contacts was 0.36 eV off, which is worse than the 0.26 eV of predicting none, and had the right sign in only 7 of 18 pairs that differ by 0.2 eV or more. Three of the nitrides, including the worst miss, had an amorphous layer at the interface, which the calculation lacks, but it fails without them too. SiGe and interface energies are unchecked. So these values are this method's, and aren't known to be a real contact's.", "properties": {}}, "notes": ["every interface is clean and at 0 K; the search lets the outer 3 to 4 Å of each crystal mix, which for a reactive metal can take up most or all of the contact, as that may be only 11 Å thick", "the search is short and can miss the lowest arrangement, and the barriers have no image lowering or band bending", "the k-mesh is shifted to leave out the zone's centre, so states at a band's very edge aren't sampled; a negative barrier means that the Fermi level lies in the band, and its size is rough", "VASP supplied the band edges' small steps from the k-mesh to the true extrema, and the spin–orbit shift", "SiGe is an ordered crystal, which stands for the alloy with equal parts"], "caution": "Some of these results are doubtful; see the notes after them.", "electron_barrier_eV": 0.61, "hole_barrier_eV": 0.43, "hse06_band_gap_eV": 1.03, "interface_energy_J_per_m2": -0.38, "interface_energy_with_no_reservoir_J_per_m2": 1.86, "values_are": "means over the cells", "cells_without_a_result": 0, "barrier_standard_error_eV": 0.1, "barrier_standard_error_is": "from the 0.14 eV by which such a contact's cells usually scatter", "chemical_potentials_against_the_elements_eV": {"Si": 0.01, "Ge": 0.01, "Ti": -0.86, "Al": -1.73, "N": -1.73}, "cells": [{"contact_face": "(0001)", "contact_strains_percent": [3.5, -3.3], "area_angstrom2": 92.2, "formula": "Al24Ge48N36Si51Ti74", "electron_barrier_eV": 0.64, "hole_barrier_eV": 0.39, "interface_energy_J_per_m2": -0.36, "rough_electron_barriers_at_the_semiconductors_upper_and_lower_faces_from_the_field_in_its_middle_eV": [0.83, 0.46], "depth_of_the_deepest_atom_whose_bonding_differs_from_the_bulks_angstrom": 4.4, "k_mesh": [4, 4, 1], "largest_force_eV_per_angstrom": 0.25, "relaxation_settled": true, "thickest_mixed_layer_angstrom": 0.7, "contact_atoms": 134, "contact_atoms_over_3.6_angstrom_from_the_semiconductors": 95, "structure_from_the_learned_potential": {"lattice_angstrom": [[3.921, 7.841, 0.0], [-7.841, 7.841, 0.0], [-0.191, -1.658, 40.498]], "species": ["Ti", "Ti", "Ti", "Ti", "Ti", "Ti", "Ti", "Ti", "Ti", "Ti", "Ti", "Ti", "N", "N", "N", "N", "N", "N", "N", "N", "N", "N", "N", "N", "Ti", "Ti", "Ti", "Ti", "Ti", "Ti", "Ti", "Ti", "Ti", "Ti", "Ti", "Ti", "Si", "Si", "Si", "Si", "Ge", "Ge", "Ge", "Ge", "Ge", "Ti", "Ge", "Ti", "Si", "Si", "Si", "Si", "Si", "Si", "Ge", "Ge", "Ge", "Ge", "Ge", "Ge", "Si", "Si", "Si", "Si", "Si", "Si", "Ge", "Ge", "Ge", "Ge", "Ge", "Ge", "Si", "Si", "Si", "Si", "Si", "Si", "Ge", "Ge", "Ge", "Ge", "Ge", "Ge", "Si", "Si", "Si", "Si", "Si", "Si", "Ge", "Ge", "Ge", "Ge", "Ge", "Ge", "Si", "Si", "Si", "Si", "Si", "Si", "Ge", "Ge", "Ge", "Ge", "Ge", "Ge", "Si", "Si", "Si", "Si", "Si", "Si", "Ge", "Ge", "Ge", "Ge", "Ge", "Ge", "Si", "Si", "Si", "Si", "Si", "Si", "Si", "Ge", "Ge", "Ge", "Ge", "Ge", "Ge", "Si", "Si", "Si", "Si", "Ti", "Ti", "Ti", "Ti", "Ti", "Ti", "Ti", "Ti", "Ti", "Ti", "Ti", "Ti", "N", "N", "N", "N", "N", "N", "N", "N", "N", "N", "N", "N", "Ti", "Ti", "Ti", "Ti", "Ti", "Ti", "Ti", "Ti", "Ti", "Ti", "Ti", "Ti", "Al", "Al", "Al", "Al", "Al", "Al", "Al", "Al", "Al", "Al", "Al", "Al", "Ti", "Ti", "Ti", "Ti", "Ti", "Ti", "Ti", "Ti", "Ti", "Ti", "Ti", "Ti", "N", "N", "N", "N", "N", "N", "N", "N", "N", "N", "N", "N", "Ti", "Ti", "Ti", "Ti", "Ti", "Ti", "Ti", "Ti", "Ti", "Ti", "Ti", "Ti", "Al", "Al", "Al", "Al", "Al", "Al", "Al", "Al", "Al", "Al", "Al", "Al"], "cartesian_positions_angstrom": [[-2.557, 7.71, -15.334], [0.4, 7.692, -15.318], [-5.502, 7.704, -15.32], [-1.248, 10.338, -15.311], [-2.234, 2.481, -15.306], [-3.867, 5.085, -15.306], [-4.18, 10.336, -15.31], [-0.909, 5.078, -15.301], [0.7, 2.48, -15.295], [3.323, 7.692, -15.289], [-2.884, 12.933, -15.28], [2.027, 5.094, -15.272], [-1.142, 8.582, -14.195], [-2.43, 5.967, -14.177], [-4.082, 8.588, -14.178], [-5.706, 11.199, -14.153], [-5.372, 5.969, -14.137], [-7.017, 8.582, -14.143], [0.168, 11.205, -14.13], [1.801, 8.561, -14.126], [0.521, 5.95, -14.126], [-2.757, 11.203, -14.119], [-0.823, 3.356, -14.12], [-4.397, 13.81, -14.095], [-1.001, 6.847, -13.029], [-3.925, 6.846, -13.014], [0.254, 9.431, -13.004], [-2.658, 9.442, -12.981], [-0.726, 1.607, -12.979], [-5.583, 9.47, -13.023], [-2.323, 4.259, -12.964], [-2.939, 14.698, -12.96], [-1.34, 12.079, -12.918], [-4.289, 12.044, -12.928], [0.612, 4.186, -12.926], [1.904, 6.836, -12.889], [3.635, 7.825, -11.013], [-2.559, 2.661, -10.99], [0.285, 7.864, -10.967], [-5.025, 7.901, -10.999], [-1.125, 10.378, -10.929], [-0.525, 5.344, -10.898], [-3.981, 10.281, -10.804], [-3.468, 13.246, -10.77], [-3.947, 5.532, -10.662], [-2.246, 7.855, -10.614], [0.116, 2.355, -10.541], [1.978, 4.228, -10.311], [1.978, 6.716, -9.749], [-5.79, 9.562, -9.217], [-5.781, 5.739, -9.056], [-2.06, 5.773, -9.092], [-2.253, 9.846, -8.932], [-1.738, 2.203, -8.9], [-5.858, 11.793, -7.762], [1.99, 7.972, -7.714], [-1.951, 7.791, -7.662], [-5.892, 7.729, -7.645], [-2.012, 11.76, -7.532], [-1.942, 4.031, -7.488], [-0.011, -0.004, -6.262], [0.096, 3.938, -6.249], [0.038, 7.847, -6.297], [-3.943, 3.915, -6.204], [-3.925, 7.831, -6.261], [-4.011, 11.765, -6.24], [0.0, 1.96, -4.852], [0.0, 5.881, -4.852], [0.0, 9.802, -4.852], [-3.921, 5.881, -4.852], [-3.921, 9.802, -4.852], [-3.921, 13.722, -4.852], [-1.96, 13.722, -3.465], [-5.881, 9.802, -3.465], [1.96, 5.881, -3.465], [1.96, 9.802, -3.465], [-1.96, 5.881, -3.465], [-1.96, 9.802, -3.465], [-5.881, 7.841, -2.079], [1.96, 3.921, -2.079], [1.96, 7.841, -2.079], [-1.96, 3.921, -2.079], [-1.96, 7.841, -2.079], [-1.96, 11.762, -2.079], [-3.921, 3.921, -0.693], [-3.921, 7.841, -0.693], [-3.921, 11.762, -0.693], [0.0, 0.0, -0.693], [0.0, 3.921, -0.693], [0.0, 7.841, -0.693], [-3.921, 5.881, 0.693], [-3.921, 9.802, 0.693], [-3.921, 13.722, 0.693], [0.0, 1.96, 0.693], [0.0, 5.881, 0.693], [0.0, 9.802, 0.693], [1.96, 9.802, 2.079], [-1.96, 5.881, 2.079], [-1.96, 9.802, 2.079], [-5.881, 5.881, 2.079], [-5.881, 9.802, 2.079], [1.96, 5.881, 2.079], [-1.96, 3.921, 3.465], [-1.96, 7.841, 3.465], [-1.96, 11.762, 3.465], [-5.881, 7.841, 3.465], [1.96, 3.921, 3.465], [1.96, 7.841, 3.465], [0.0, 0.0, 4.852], [0.0, 3.921, 4.852], [0.0, 7.841, 4.852], [-3.921, 3.921, 4.852], [-3.921, 7.841, 4.852], [-3.921, 11.762, 4.852], [0.021, 1.967, 6.227], [0.091, 5.898, 6.223], [-0.081, 9.796, 6.24], [-3.927, 5.877, 6.302], [-3.97, 9.799, 6.215], [-3.848, 13.708, 6.299], [-2.004, 2.668, 7.348], [-1.888, 5.079, 7.423], [2.056, 6.24, 7.687], [-2.064, 9.83, 7.657], [-5.887, 9.696, 7.748], [-1.923, 13.626, 7.868], [-2.027, 11.632, 9.208], [-6.144, 7.787, 9.259], [-3.718, 4.955, 9.492], [-0.172, 7.721, 9.543], [0.383, 2.869, 9.524], [-2.727, 8.361, 9.494], [-4.55, 10.845, 9.518], [2.893, 7.653, 9.526], [-1.03, 5.238, 9.61], [1.733, 10.037, 9.594], [1.627, 5.116, 9.658], [-5.648, 6.032, 11.506], [-0.124, 11.254, 11.531], [-4.375, 8.705, 11.512], [-7.348, 8.674, 11.54], [-2.709, 6.068, 11.572], [-3.059, 11.25, 11.6], [1.482, 8.619, 11.623], [-1.111, 3.451, 11.653], [-4.751, 13.902, 11.649], [-6.015, 11.296, 11.672], [0.188, 6.064, 11.693], [-1.416, 8.647, 11.739], [-4.269, 6.93, 12.681], [-3.266, 14.772, 12.713], [-1.632, 12.162, 12.731], [-2.642, 4.319, 12.762], [-5.904, 9.535, 12.745], [-0.994, 1.691, 12.78], [-2.972, 9.543, 12.791], [0.003, 9.539, 12.815], [-4.575, 12.152, 12.806], [-1.328, 6.933, 12.842], [0.304, 4.313, 12.842], [1.632, 6.914, 12.839], [-5.77, 7.795, 13.882], [-4.149, 5.196, 13.899], [-3.14, 13.045, 13.903], [-1.53, 10.435, 13.932], [-2.876, 7.796, 13.942], [-2.511, 2.579, 13.95], [-4.473, 10.403, 13.942], [3.072, 7.803, 13.948], [0.428, 2.555, 13.96], [-1.225, 5.189, 13.976], [0.111, 7.8, 13.996], [1.744, 5.178, 13.995], [-5.971, 11.282, 16.185], [-4.355, 8.676, 16.168], [-2.729, 6.072, 16.176], [-1.078, 3.452, 16.185], [-7.267, 8.671, 16.172], [-5.646, 6.075, 16.157], [-0.101, 11.311, 16.168], [1.551, 8.69, 16.183], [-4.648, 13.91, 16.178], [-3.034, 11.305, 16.167], [-1.418, 8.694, 16.178], [0.229, 6.066, 16.194], [1.737, 5.184, 18.407], [-4.472, 10.412, 18.407], [-2.842, 7.801, 18.407], [-1.208, 5.186, 18.41], [0.428, 2.568, 18.409], [-5.78, 7.797, 18.41], [-4.149, 5.187, 18.409], [-2.514, 2.573, 18.409], [3.044, 7.798, 18.409], [-3.163, 13.027, 18.407], [-1.533, 10.416, 18.405], [0.1, 7.801, 18.406], [0.31, 4.311, 19.567], [-5.897, 9.538, 19.568], [-4.264, 6.926, 19.57], [-2.632, 4.312, 19.569], [-0.997, 1.697, 19.569], [-3.283, 14.766, 19.57], [-1.65, 12.153, 19.569], [-0.017, 9.54, 19.567], [1.618, 6.925, 19.567], [-4.589, 12.152, 19.567], [-2.957, 9.54, 19.568], [-1.324, 6.926, 19.568], [-6.014, 11.275, 20.728], [-4.382, 8.664, 20.73], [-2.748, 6.049, 20.729], [-1.113, 3.433, 20.729], [-7.322, 8.662, 20.731], [-5.689, 6.049, 20.731], [-0.134, 11.276, 20.728], [1.5, 8.661, 20.729], [-4.707, 13.889, 20.729], [-3.075, 11.277, 20.728], [-1.441, 8.664, 20.727], [0.195, 6.047, 20.728], [1.705, 5.162, 22.963], [-4.508, 10.406, 22.964], [-2.876, 7.794, 22.953], [-1.234, 5.161, 22.955], [0.398, 2.555, 22.964], [-5.82, 7.791, 22.96], [-4.187, 5.166, 22.953], [1.375, 10.391, 22.961], [3.003, 7.781, 22.964], [-3.207, 13.006, 22.964], [-1.576, 10.404, 22.96], [0.067, 7.784, 22.958]]}, "structure_relaxed_in_r2scan": {"lattice_angstrom": [[3.921, 7.841, 0.0], [-7.841, 7.841, 0.0], [-0.223, -1.507, 40.53]], "species": ["Ti", "Ti", "Ti", "Ti", "Ti", "Ti", "Ti", "Ti", "Ti", "Ti", "Ti", "Ti", "N", "N", "N", "N", "N", "N", "N", "N", "N", "N", "N", "N", "Ti", "Ti", "Ti", "Ti", "Ti", "Ti", "Ti", "Ti", "Ti", "Ti", "Ti", "Ti", "Si", "Si", "Si", "Si", "Ge", "Ge", "Ge", "Ge", "Ge", "Ti", "Ge", "Ti", "Si", "Si", "Si", "Si", "Si", "Si", "Ge", "Ge", "Ge", "Ge", "Ge", "Ge", "Si", "Si", "Si", "Si", "Si", "Si", "Ge", "Ge", "Ge", "Ge", "Ge", "Ge", "Si", "Si", "Si", "Si", "Si", "Si", "Ge", "Ge", "Ge", "Ge", "Ge", "Ge", "Si", "Si", "Si", "Si", "Si", "Si", "Ge", "Ge", "Ge", "Ge", "Ge", "Ge", "Si", "Si", "Si", "Si", "Si", "Si", "Ge", "Ge", "Ge", "Ge", "Ge", "Ge", "Si", "Si", "Si", "Si", "Si", "Si", "Ge", "Ge", "Ge", "Ge", "Ge", "Ge", "Si", "Si", "Si", "Si", "Si", "Si", "Si", "Ge", "Ge", "Ge", "Ge", "Ge", "Ge", "Si", "Si", "Si", "Si", "Ti", "Ti", "Ti", "Ti", "Ti", "Ti", "Ti", "Ti", "Ti", "Ti", "Ti", "Ti", "N", "N", "N", "N", "N", "N", "N", "N", "N", "N", "N", "N", "Ti", "Ti", "Ti", "Ti", "Ti", "Ti", "Ti", "Ti", "Ti", "Ti", "Ti", "Ti", "Al", "Al", "Al", "Al", "Al", "Al", "Al", "Al", "Al", "Al", "Al", "Al", "Ti", "Ti", "Ti", "Ti", "Ti", "Ti", "Ti", "Ti", "Ti", "Ti", "Ti", "Ti", "N", "N", "N", "N", "N", "N", "N", "N", "N", "N", "N", "N", "Ti", "Ti", "Ti", "Ti", "Ti", "Ti", "Ti", "Ti", "Ti", "Ti", "Ti", "Ti", "Al", "Al", "Al", "Al", "Al", "Al", "Al", "Al", "Al", "Al", "Al", "Al"], "cartesian_positions_angstrom": [[-2.533, 7.559, -15.328], [0.424, 7.554, -15.302], [-5.485, 7.556, -15.318], [-1.23, 10.191, -15.302], [-2.209, 2.342, -15.287], [-3.83, 4.943, -15.313], [-4.172, 10.18, -15.296], [-0.881, 4.944, -15.283], [0.726, 2.327, -15.271], [3.341, 7.55, -15.267], [-2.866, 12.779, -15.26], [2.048, 4.944, -15.229], [-1.114, 8.448, -14.183], [-2.391, 5.82, -14.161], [-4.065, 8.438, -14.166], [-5.69, 11.047, -14.108], [-5.346, 5.818, -14.144], [-6.992, 8.435, -14.132], [0.193, 11.073, -14.126], [1.83, 8.424, -14.109], [0.545, 5.813, -14.096], [-2.738, 11.057, -14.104], [-0.803, 3.22, -14.105], [-4.376, 13.648, -14.071], [-0.97, 6.727, -13.005], [-3.888, 6.687, -13.038], [0.291, 9.308, -12.995], [-2.632, 9.285, -12.992], [-0.694, 1.472, -12.96], [-5.558, 9.302, -12.972], [-2.293, 4.13, -12.933], [-2.916, 14.545, -12.964], [-1.318, 11.945, -12.929], [-4.282, 11.873, -12.884], [0.638, 4.046, -12.893], [1.947, 6.68, -12.842], [3.747, 7.728, -10.97], [-2.533, 2.494, -10.983], [0.326, 7.772, -10.951], [-4.998, 7.647, -11.012], [-1.196, 10.242, -11.002], [-0.546, 5.258, -10.872], [-4.133, 9.933, -10.688], [-3.46, 13.114, -10.775], [-3.873, 5.386, -10.674], [-2.228, 7.772, -10.574], [0.134, 2.253, -10.485], [2.0, 4.144, -10.346], [2.033, 6.597, -9.728], [-5.889, 9.868, -8.813], [-5.75, 5.773, -9.113], [-2.033, 5.736, -9.02], [-2.225, 9.822, -8.914], [-1.74, 2.159, -8.869], [-5.899, 11.939, -7.656], [2.005, 7.91, -7.713], [-1.935, 7.786, -7.648], [-5.886, 7.74, -7.672], [-2.0, 11.778, -7.563], [-1.968, 3.991, -7.459], [0.004, -0.004, -6.256], [0.055, 3.943, -6.208], [0.052, 7.838, -6.286], [-3.964, 3.91, -6.19], [-3.921, 7.832, -6.263], [-3.987, 11.77, -6.23], [0.0, 1.96, -4.852], [0.0, 5.881, -4.852], [0.0, 9.802, -4.852], [-3.921, 5.881, -4.852], [-3.921, 9.802, -4.852], [-3.921, 13.722, -4.852], [-1.96, 13.722, -3.465], [-5.881, 9.802, -3.465], [1.96, 5.881, -3.465], [1.96, 9.802, -3.465], [-1.96, 5.881, -3.465], [-1.96, 9.802, -3.465], [-5.881, 7.841, -2.079], [1.96, 3.921, -2.079], [1.96, 7.841, -2.079], [-1.96, 3.921, -2.079], [-1.96, 7.841, -2.079], [-1.96, 11.762, -2.079], [-3.921, 3.921, -0.693], [-3.921, 7.841, -0.693], [-3.921, 11.762, -0.693], [0.0, 0.0, -0.693], [0.0, 3.921, -0.693], [0.0, 7.841, -0.693], [-3.921, 5.881, 0.693], [-3.921, 9.802, 0.693], [-3.921, 13.722, 0.693], [0.0, 1.96, 0.693], [0.0, 5.881, 0.693], [0.0, 9.802, 0.693], [1.96, 9.802, 2.079], [-1.96, 5.881, 2.079], [-1.96, 9.802, 2.079], [-5.881, 5.881, 2.079], [-5.881, 9.802, 2.079], [1.96, 5.881, 2.079], [-1.96, 3.921, 3.465], [-1.96, 7.841, 3.465], [-1.96, 11.762, 3.465], [-5.881, 7.841, 3.465], [1.96, 3.921, 3.465], [1.96, 7.841, 3.465], [0.0, 0.0, 4.852], [0.0, 3.921, 4.852], [0.0, 7.841, 4.852], [-3.921, 3.921, 4.852], [-3.921, 7.841, 4.852], [-3.921, 11.762, 4.852], [0.029, 1.958, 6.228], [0.07, 5.897, 6.219], [-0.054, 9.801, 6.247], [-3.918, 5.877, 6.314], [-3.992, 9.796, 6.206], [-3.859, 13.714, 6.306], [-1.978, 2.676, 7.374], [-1.864, 5.096, 7.429], [2.024, 6.206, 7.665], [-2.064, 9.911, 7.616], [-5.9, 9.701, 7.723], [-1.933, 13.652, 7.858], [-2.107, 11.673, 9.221], [-6.092, 7.816, 9.27], [-3.744, 4.976, 9.547], [-0.088, 7.82, 9.539], [0.297, 2.877, 9.55], [-2.706, 8.592, 9.546], [-4.594, 10.796, 9.55], [2.837, 7.563, 9.57], [-1.073, 5.281, 9.638], [1.582, 10.176, 9.639], [1.712, 5.133, 9.686], [-5.671, 6.019, 11.556], [-0.151, 11.248, 11.583], [-4.409, 8.698, 11.533], [-7.372, 8.668, 11.535], [-2.74, 6.058, 11.632], [-3.061, 11.249, 11.624], [1.473, 8.648, 11.628], [-1.149, 3.46, 11.682], [-4.75, 13.9, 11.67], [-6.032, 11.304, 11.686], [0.185, 6.062, 11.683], [-1.435, 8.637, 11.757], [-4.289, 6.932, 12.731], [-3.273, 14.778, 12.749], [-1.652, 12.165, 12.782], [-2.661, 4.32, 12.808], [-5.924, 9.535, 12.762], [-0.999, 1.7, 12.801], [-2.99, 9.541, 12.816], [-0.012, 9.54, 12.832], [-4.586, 12.158, 12.82], [-1.33, 6.926, 12.86], [0.296, 4.319, 12.852], [1.629, 6.918, 12.85], [-5.78, 7.804, 13.905], [-4.157, 5.199, 13.938], [-3.164, 13.044, 13.943], [-1.545, 10.432, 13.969], [-2.88, 7.803, 13.977], [-2.525, 2.577, 13.977], [-4.482, 10.41, 13.955], [3.062, 7.813, 13.963], [0.417, 2.565, 13.974], [-1.218, 5.192, 14.01], [0.105, 7.803, 14.01], [1.73, 5.181, 14.014], [-5.944, 11.308, 16.211], [-4.32, 8.712, 16.201], [-2.692, 6.098, 16.21], [-1.038, 3.472, 16.212], [-7.238, 8.696, 16.197], [-5.615, 6.106, 16.192], [-0.066, 11.336, 16.201], [1.585, 8.714, 16.209], [-4.625, 13.938, 16.205], [-3.01, 11.335, 16.198], [-1.378, 8.717, 16.208], [0.261, 6.092, 16.223], [1.728, 5.188, 18.437], [-4.481, 10.419, 18.438], [-2.851, 7.805, 18.439], [-1.217, 5.191, 18.439], [0.418, 2.575, 18.439], [-5.788, 7.806, 18.441], [-4.159, 5.193, 18.44], [-2.523, 2.577, 18.438], [3.037, 7.801, 18.441], [-3.173, 13.033, 18.438], [-1.544, 10.421, 18.436], [0.091, 7.806, 18.439], [0.305, 4.313, 19.607], [-5.904, 9.542, 19.607], [-4.272, 6.93, 19.61], [-2.637, 4.314, 19.609], [-1.004, 1.7, 19.606], [-3.29, 14.769, 19.609], [-1.658, 12.157, 19.608], [-0.024, 9.544, 19.607], [1.612, 6.927, 19.605], [-4.594, 12.156, 19.608], [-2.965, 9.542, 19.607], [-1.33, 6.928, 19.608], [-6.018, 11.277, 20.776], [-4.387, 8.668, 20.779], [-2.752, 6.054, 20.774], [-1.115, 3.436, 20.774], [-7.327, 8.665, 20.779], [-5.695, 6.054, 20.78], [-0.139, 11.279, 20.778], [1.496, 8.664, 20.773], [-4.712, 13.892, 20.776], [-3.08, 11.28, 20.774], [-1.446, 8.667, 20.773], [0.192, 6.049, 20.774], [1.656, 5.129, 23.015], [-4.564, 10.384, 23.016], [-2.929, 7.769, 23.001], [-1.286, 5.14, 23.001], [0.353, 2.532, 23.017], [-5.875, 7.774, 23.007], [-4.23, 5.144, 22.994], [1.328, 10.37, 23.006], [2.947, 7.754, 23.016], [-3.259, 12.977, 23.01], [-1.626, 10.38, 23.006], [0.016, 7.767, 23.003]]}}, {"contact_face": "(0001)", "contact_strains_percent": [-1.5, -5.2], "area_angstrom2": 107.6, "formula": "Al45Ge66N60Si63Ti123", "electron_barrier_eV": 0.57, "hole_barrier_eV": 0.46, "interface_energy_J_per_m2": -0.39, "depth_of_the_deepest_atom_whose_bonding_differs_from_the_bulks_angstrom": 4.0, "k_mesh": [4, 2, 1], "largest_force_eV_per_angstrom": 0.294, "relaxation_settled": true, "thickest_mixed_layer_angstrom": 0.8, "contact_atoms": 228, "contact_atoms_over_3.6_angstrom_from_the_semiconductors": 181, "structure_from_the_learned_potential": {"lattice_angstrom": [[3.921, 7.841, 0.0], [-11.762, 3.921, 0.0], [1.671, -4.377, 50.71]], "species": ["Ti", "Ti", "Ti", "Ti", "Ti", "Ti", "Ti", "Ti", "Ti", "Ti", "Ti", "Ti", "Ti", "Ti", "Ti", "N", "N", "N", "N", "N", "N", "N", "N", "N", "N", "N", "N", "N", "N", "N", "Ti", "Ti", "Ti", "Ti", "Ti", "Ti", "Ti", "Ti", "Ti", "Ti", "Ti", "Ti", "Ti", "Ti", "Ti", "Si", "Si", "Si", "Si", "Ge", "Si", "Ge", "Si", "Ge", "Si", "Ge", "Ti", "Ti", "Ge", "Ge", "Ge", "Ge", "Ge", "Ge", "Ge", "Si", "Si", "Si", "Si", "Si", "Si", "Si", "Ge", "Ge", "Ge", "Ge", "Ge", "Ge", "Ge", "Si", "Si", "Si", "Si", "Si", "Si", "Si", "Ge", "Ge", "Ge", "Ge", "Ge", "Ge", "Ge", "Si", "Si", "Si", "Si", "Si", "Si", "Si", "Ge", "Ge", "Ge", "Ge", "Ge", "Ge", "Ge", "Si", "Si", "Si", "Si", "Si", "Si", "Si", "Ge", "Ge", "Ge", "Ge", "Ge", "Ge", "Ge", "Si", "Si", "Si", "Si", "Si", "Si", "Si", "Ge", "Ge", "Ge", "Ge", "Ge", "Ge", "Ge", "Si", "Si", "Si", "Si", "Si", "Si", "Si", "Ge", "Ge", "Ge", "Ge", "Ge", "Ge", "Ge", "Si", "Si", "Si", "Si", "Si", "Si", "Si", "Ge", "Ge", "Ge", "Ge", "Ge", "Ge", "Ge", "Ti", "Ge", "Ge", "Ge", "Si", "Ge", "Ge", "Si", "Ge", "Si", "Si", "Si", "Si", "Si", "Ti", "Ti", "Ti", "Ti", "Ti", "Ti", "Ti", "Ti", "Ti", "Ti", "Ti", "Ti", "Ti", "Ti", "Ti", "N", "N", "N", "N", "N", "N", "N", "N", "N", "N", "N", "N", "N", "N", "N", "Ti", "Ti", "Ti", "Ti", "Ti", "Ti", "Ti", "Ti", "Ti", "Ti", "Ti", "Ti", "Ti", "Ti", "Ti", "Al", "Al", "Al", "Al", "Al", "Al", "Al", "Al", "Al", "Al", "Al", "Al", "Al", "Al", "Al", "Ti", "Ti", "Ti", "Ti", "Ti", "Ti", "Ti", "Ti", "Ti", "Ti", "Ti", "Ti", "Ti", "Ti", "Ti", "N", "N", "N", "N", "N", "N", "N", "N", "N", "N", "N", "N", "N", "N", "N", "Ti", "Ti", "Ti", "Ti", "Ti", "Ti", "Ti", "Ti", "Ti", "Ti", "Ti", "Ti", "Ti", "Ti", "Ti", "Al", "Al", "Al", "Al", "Al", "Al", "Al", "Al", "Al", "Al", "Al", "Al", "Al", "Al", "Al", "Ti", "Ti", "Ti", "Ti", "Ti", "Ti", "Ti", "Ti", "Ti", "Ti", "Ti", "Ti", "Ti", "Ti", "Ti", "N", "N", "N", "N", "N", "N", "N", "N", "N", "N", "N", "N", "N", "N", "N", "Ti", "Ti", "Ti", "Ti", "Ti", "Ti", "Ti", "Ti", "Ti", "Ti", "Ti", "Ti", "Ti", "Ti", "Ti", "Al", "Al", "Al", "Al", "Al", "Al", "Al", "Al", "Al", "Al", "Al", "Al", "Al", "Al", "Al"], "cartesian_positions_angstrom": [[-0.1, 1.859, -16.836], [2.508, 7.068, -16.816], [-2.997, 1.607, -16.798], [-6.373, 11.249, -16.796], [-8.982, 6.041, -16.794], [1.2, 4.47, -16.793], [-1.69, 4.226, -16.787], [-7.689, 8.642, -16.781], [-0.378, 6.816, -16.775], [-6.114, 6.287, -16.758], [-4.814, 8.912, -16.753], [-3.246, 6.562, -16.745], [-7.414, 3.664, -16.744], [-4.566, 3.944, -16.734], [-1.952, 9.182, -16.73], [-1.475, 0.89, -15.661], [-10.374, 5.088, -15.641], [-0.441, 8.492, -15.61], [-0.189, 3.524, -15.614], [-7.769, 10.311, -15.6], [1.127, 6.125, -15.594], [-7.484, 5.336, -15.579], [-9.069, 7.698, -15.583], [-3.071, 3.268, -15.577], [-6.216, 7.953, -15.574], [-1.76, 5.876, -15.553], [-4.623, 5.606, -15.542], [-4.89, 10.559, -15.548], [-3.327, 8.219, -15.544], [-5.926, 2.977, -15.497], [-1.554, 2.547, -14.496], [1.062, 7.79, -14.46], [-8.888, 4.408, -14.43], [0.023, 0.222, -14.403], [1.289, 2.819, -14.397], [-0.259, 5.159, -14.383], [-4.728, 7.274, -14.375], [-7.592, 6.976, -14.372], [2.614, 5.445, -14.36], [-6.311, 9.618, -14.353], [-1.796, 7.543, -14.35], [-3.123, 4.924, -14.307], [-4.405, 2.29, -14.304], [-5.976, 4.624, -14.279], [-3.428, 9.865, -14.266], [-0.242, 1.921, -12.42], [2.517, 7.36, -12.424], [-10.137, 3.471, -12.392], [-3.216, 7.081, -12.337], [-1.723, 3.964, -12.309], [-7.488, 4.007, -12.32], [1.295, 4.382, -12.249], [-7.868, 8.328, -12.18], [-5.153, 8.772, -12.147], [-4.431, 3.94, -12.13], [-0.09, 7.807, -12.115], [-9.399, 5.928, -11.867], [-6.067, 6.279, -11.84], [-4.046, 1.966, -10.637], [0.067, 5.858, -10.555], [-3.818, 5.699, -10.436], [-7.892, 10.261, -10.402], [-3.902, 10.21, -10.324], [-0.012, 1.134, -10.17], [-7.741, 5.072, -10.072], [-2.06, 1.927, -9.134], [-1.925, 9.765, -9.063], [-9.784, 5.874, -9.048], [-1.868, 5.768, -9.073], [1.932, 5.951, -9.003], [-5.914, 9.938, -8.988], [-5.787, 5.919, -9.002], [-1.979, 7.781, -7.692], [-1.925, 3.843, -7.669], [1.978, 3.951, -7.675], [-5.894, 7.915, -7.657], [-5.792, 3.893, -7.632], [1.861, 7.886, -7.61], [-9.812, 3.978, -7.539], [-0.054, 0.019, -6.237], [0.024, 3.907, -6.262], [-7.797, 3.927, -6.245], [-7.846, 7.846, -6.252], [-0.061, 7.837, -6.228], [-3.865, 3.912, -6.234], [-3.927, 7.84, -6.265], [0.0, 1.96, -4.852], [0.0, 5.881, -4.852], [-7.841, 5.881, -4.852], [-7.841, 9.802, -4.852], [-3.921, 1.96, -4.852], [-3.921, 5.881, -4.852], [-3.921, 9.802, -4.852], [-5.881, 9.802, -3.465], [-9.802, 5.881, -3.465], [-5.881, 1.96, -3.465], [-5.881, 5.881, -3.465], [1.96, 5.881, -3.465], [-1.96, 1.96, -3.465], [-1.96, 5.881, -3.465], [-9.802, 3.921, -2.079], [1.96, 3.921, -2.079], [-5.881, 3.921, -2.079], [-5.881, 7.841, -2.079], [1.96, 7.841, -2.079], [-1.96, 3.921, -2.079], [-1.96, 7.841, -2.079], [-3.921, 7.841, -0.693], [-7.841, 3.921, -0.693], [0.0, 7.841, -0.693], [-3.921, 3.921, -0.693], [-7.841, 7.841, -0.693], [0.0, 0.0, -0.693], [0.0, 3.921, -0.693], [-3.921, 9.802, 0.693], [-7.841, 5.881, 0.693], [-3.921, 1.96, 0.693], [-3.921, 5.881, 0.693], [-7.841, 9.802, 0.693], [0.0, 1.96, 0.693], [0.0, 5.881, 0.693], [-1.96, 5.881, 2.079], [-5.881, 1.96, 2.079], [1.96, 5.881, 2.079], [-1.96, 1.96, 2.079], [-5.881, 5.881, 2.079], [-5.881, 9.802, 2.079], [-9.802, 5.881, 2.079], [-1.96, 7.841, 3.465], [-5.881, 3.921, 3.465], [1.96, 7.841, 3.465], [-1.96, 3.921, 3.465], [-5.881, 7.841, 3.465], [-9.802, 3.921, 3.465], [1.96, 3.921, 3.465], [0.0, 3.921, 4.852], [0.0, 7.841, 4.852], [-7.841, 7.841, 4.852], [0.0, 0.0, 4.852], [-3.921, 3.921, 4.852], [-3.921, 7.841, 4.852], [-7.841, 3.921, 4.852], [-0.009, 5.902, 6.239], [-3.898, 1.945, 6.296], [-7.816, 9.8, 6.292], [0.044, 1.969, 6.302], [-3.912, 5.87, 6.199], [-3.946, 9.749, 6.244], [-7.879, 5.915, 6.174], [-5.913, 5.832, 7.497], [-1.998, 5.915, 7.597], [1.943, 5.911, 7.634], [-2.0, 9.666, 7.641], [-9.718, 6.006, 7.717], [-1.915, 1.993, 7.734], [-5.854, 9.749, 7.767], [-6.452, 3.871, 8.696], [-8.976, 3.96, 8.778], [-2.489, 7.744, 9.038], [2.266, 7.823, 9.067], [-1.896, 4.044, 9.07], [-6.242, 7.466, 9.164], [1.772, 4.078, 9.217], [-6.026, 9.632, 10.511], [-0.23, 4.95, 10.869], [-4.475, 7.106, 10.886], [-7.663, 6.415, 10.994], [-7.767, 11.513, 10.972], [0.892, 2.213, 11.006], [-5.842, 3.956, 11.047], [-3.221, 4.243, 11.063], [0.961, 7.799, 11.105], [-8.629, 8.796, 11.081], [-1.486, 7.321, 11.131], [-8.946, 4.034, 11.189], [-3.446, 9.608, 11.187], [-1.673, 2.284, 11.239], [-4.586, 5.242, 13.063], [1.188, 5.767, 13.067], [-7.465, 4.962, 13.136], [-1.723, 5.505, 13.097], [-6.177, 7.604, 13.131], [-3.274, 7.87, 13.142], [-9.056, 7.302, 13.155], [-7.724, 9.959, 13.155], [-1.439, 0.554, 13.183], [-0.17, 3.184, 13.182], [-10.379, 4.718, 13.22], [-5.939, 2.6, 13.222], [-4.886, 10.23, 13.217], [-3.039, 2.886, 13.238], [-0.397, 8.119, 13.272], [-6.084, 5.94, 14.321], [-3.213, 6.196, 14.327], [-7.662, 8.278, 14.349], [-0.329, 6.45, 14.35], [1.232, 4.117, 14.352], [2.537, 6.721, 14.354], [-8.967, 5.664, 14.379], [-4.789, 8.545, 14.357], [-1.663, 3.853, 14.38], [-7.4, 3.321, 14.401], [-4.538, 3.6, 14.391], [-0.083, 1.512, 14.414], [-1.918, 8.798, 14.422], [-6.364, 10.91, 14.421], [-2.934, 1.233, 14.44], [-4.708, 6.883, 15.536], [-7.576, 6.626, 15.554], [-6.017, 4.292, 15.571], [-9.149, 8.979, 15.55], [-0.26, 4.809, 15.558], [-3.148, 4.555, 15.567], [-1.834, 7.133, 15.572], [-6.282, 9.229, 15.573], [-10.453, 6.381, 15.586], [1.05, 7.393, 15.586], [-8.89, 4.021, 15.602], [-3.414, 9.496, 15.593], [-7.853, 11.594, 15.597], [-4.451, 1.934, 15.604], [-1.568, 2.197, 15.612], [-4.902, 10.196, 17.842], [-7.509, 4.979, 17.837], [-10.388, 4.715, 17.842], [-1.502, 0.526, 17.845], [-6.202, 7.58, 17.826], [-9.072, 7.328, 17.83], [-0.187, 3.153, 17.84], [-3.069, 2.891, 17.844], [-5.948, 2.626, 17.839], [-7.775, 9.932, 17.835], [1.117, 5.751, 17.832], [-1.76, 5.493, 17.832], [-4.637, 5.24, 17.829], [-0.456, 8.102, 17.839], [-3.334, 7.838, 17.83], [-3.407, 9.501, 20.101], [-6.02, 4.276, 20.103], [-8.895, 4.014, 20.102], [-7.849, 11.593, 20.102], [-4.713, 6.888, 20.103], [-7.587, 6.628, 20.103], [-10.462, 6.368, 20.103], [-1.576, 2.185, 20.102], [-4.453, 1.923, 20.101], [-6.282, 9.239, 20.102], [-9.156, 8.979, 20.104], [-0.269, 4.798, 20.104], [-3.145, 4.538, 20.104], [1.037, 7.41, 20.103], [-1.839, 7.149, 20.102], [-7.404, 3.321, 21.296], [-6.097, 5.936, 21.298], [-8.971, 5.674, 21.297], [-0.085, 1.492, 21.296], [-4.79, 8.549, 21.297], [-7.665, 8.288, 21.298], [1.222, 4.106, 21.298], [-1.654, 3.845, 21.298], [-4.529, 3.583, 21.297], [-6.358, 10.901, 21.296], [2.529, 6.719, 21.298], [-0.347, 6.458, 21.298], [-3.222, 6.197, 21.298], [-2.96, 1.231, 21.296], [-1.915, 8.81, 21.296], [-4.865, 10.207, 22.495], [-7.479, 4.979, 22.496], [-10.354, 4.718, 22.495], [-1.468, 0.536, 22.495], [-6.172, 7.593, 22.496], [-9.047, 7.332, 22.496], [-0.161, 3.15, 22.496], [-3.036, 2.888, 22.495], [-5.911, 2.627, 22.495], [-7.74, 9.946, 22.496], [1.146, 5.764, 22.496], [-1.729, 5.502, 22.496], [-4.604, 5.241, 22.496], [-0.422, 8.116, 22.495], [-3.297, 7.855, 22.496], [-3.371, 9.515, 24.754], [-5.985, 4.287, 24.755], [-8.861, 4.026, 24.754], [-7.815, 11.606, 24.754], [-4.678, 6.901, 24.755], [-7.554, 6.64, 24.755], [-10.429, 6.378, 24.754], [-1.542, 2.196, 24.754], [-4.417, 1.935, 24.754], [-6.247, 9.254, 24.755], [-9.122, 8.992, 24.755], [-0.235, 4.81, 24.755], [-3.11, 4.548, 24.755], [1.072, 7.424, 24.754], [-1.803, 7.163, 24.755], [-4.862, 10.204, 27.017], [-7.476, 4.977, 27.017], [-10.352, 4.716, 27.017], [-1.465, 0.534, 27.018], [-6.169, 7.591, 27.018], [-9.045, 7.33, 27.018], [-0.159, 3.148, 27.018], [-3.032, 2.886, 27.018], [-5.907, 2.624, 27.018], [-7.738, 9.944, 27.018], [1.148, 5.762, 27.018], [-1.726, 5.5, 27.018], [-4.6, 5.238, 27.018], [-0.419, 8.114, 27.018], [-3.293, 7.852, 27.018], [-7.399, 3.319, 28.212], [-6.092, 5.933, 28.212], [-8.969, 5.673, 28.211], [-0.083, 1.491, 28.212], [-4.785, 8.547, 28.213], [-7.662, 8.287, 28.213], [1.224, 4.105, 28.212], [-1.649, 3.842, 28.213], [-4.523, 3.58, 28.213], [-6.356, 10.9, 28.212], [2.531, 6.718, 28.212], [-0.342, 6.456, 28.213], [-3.216, 6.194, 28.213], [-2.956, 1.229, 28.213], [-1.909, 8.808, 28.213], [-3.398, 9.501, 29.409], [-6.013, 4.273, 29.408], [-8.891, 4.014, 29.406], [-7.848, 11.596, 29.409], [-4.705, 6.887, 29.409], [-7.584, 6.627, 29.408], [-10.462, 6.367, 29.409], [-1.573, 2.184, 29.412], [-4.444, 1.921, 29.412], [-6.276, 9.242, 29.408], [-9.155, 8.981, 29.41], [-0.266, 4.798, 29.411], [-3.138, 4.535, 29.411], [1.04, 7.412, 29.411], [-1.831, 7.148, 29.411], [-4.886, 10.202, 31.654], [-7.508, 4.964, 31.658], [-10.39, 4.712, 31.664], [-1.511, 0.531, 31.68], [-6.197, 7.578, 31.655], [-9.086, 7.323, 31.662], [-0.199, 3.145, 31.682], [-3.065, 2.879, 31.681], [-5.932, 2.615, 31.668], [-7.777, 9.944, 31.655], [1.102, 5.76, 31.679], [-1.76, 5.491, 31.683], [-4.63, 5.224, 31.669], [-0.454, 8.102, 31.684], [-3.317, 7.84, 31.671]]}, "structure_relaxed_in_r2scan": {"lattice_angstrom": [[3.921, 7.841, 0.0], [-11.762, 3.921, 0.0], [1.655, -4.311, 50.758]], "species": ["Ti", "Ti", "Ti", "Ti", "Ti", "Ti", "Ti", "Ti", "Ti", "Ti", "Ti", "Ti", "Ti", "Ti", "Ti", "N", "N", "N", "N", "N", "N", "N", "N", "N", "N", "N", "N", "N", "N", "N", "Ti", "Ti", "Ti", "Ti", "Ti", "Ti", "Ti", "Ti", "Ti", "Ti", "Ti", "Ti", "Ti", "Ti", "Ti", "Si", "Si", "Si", "Si", "Ge", "Si", "Ge", "Si", "Ge", "Si", "Ge", "Ti", "Ti", "Ge", "Ge", "Ge", "Ge", "Ge", "Ge", "Ge", "Si", "Si", "Si", "Si", "Si", "Si", "Si", "Ge", "Ge", "Ge", "Ge", "Ge", "Ge", "Ge", "Si", "Si", "Si", "Si", "Si", "Si", "Si", "Ge", "Ge", "Ge", "Ge", "Ge", "Ge", "Ge", "Si", "Si", "Si", "Si", "Si", "Si", "Si", "Ge", "Ge", "Ge", "Ge", "Ge", "Ge", "Ge", "Si", "Si", "Si", "Si", "Si", "Si", "Si", "Ge", "Ge", "Ge", "Ge", "Ge", "Ge", "Ge", "Si", "Si", "Si", "Si", "Si", "Si", "Si", "Ge", "Ge", "Ge", "Ge", "Ge", "Ge", "Ge", "Si", "Si", "Si", "Si", "Si", "Si", "Si", "Ge", "Ge", "Ge", "Ge", "Ge", "Ge", "Ge", "Si", "Si", "Si", "Si", "Si", "Si", "Si", "Ge", "Ge", "Ge", "Ge", "Ge", "Ge", "Ge", "Ti", "Ge", "Ge", "Ge", "Si", "Ge", "Ge", "Si", "Ge", "Si", "Si", "Si", "Si", "Si", "Ti", "Ti", "Ti", "Ti", "Ti", "Ti", "Ti", "Ti", "Ti", "Ti", "Ti", "Ti", "Ti", "Ti", "Ti", "N", "N", "N", "N", "N", "N", "N", "N", "N", "N", "N", "N", "N", "N", "N", "Ti", "Ti", "Ti", "Ti", "Ti", "Ti", "Ti", "Ti", "Ti", "Ti", "Ti", "Ti", "Ti", "Ti", "Ti", "Al", "Al", "Al", "Al", "Al", "Al", "Al", "Al", "Al", "Al", "Al", "Al", "Al", "Al", "Al", "Ti", "Ti", "Ti", "Ti", "Ti", "Ti", "Ti", "Ti", "Ti", "Ti", "Ti", "Ti", "Ti", "Ti", "Ti", "N", "N", "N", "N", "N", "N", "N", "N", "N", "N", "N", "N", "N", "N", "N", "Ti", "Ti", "Ti", "Ti", "Ti", "Ti", "Ti", "Ti", "Ti", "Ti", "Ti", "Ti", "Ti", "Ti", "Ti", "Al", "Al", "Al", "Al", "Al", "Al", "Al", "Al", "Al", "Al", "Al", "Al", "Al", "Al", "Al", "Ti", "Ti", "Ti", "Ti", "Ti", "Ti", "Ti", "Ti", "Ti", "Ti", "Ti", "Ti", "Ti", "Ti", "Ti", "N", "N", "N", "N", "N", "N", "N", "N", "N", "N", "N", "N", "N", "N", "N", "Ti", "Ti", "Ti", "Ti", "Ti", "Ti", "Ti", "Ti", "Ti", "Ti", "Ti", "Ti", "Ti", "Ti", "Ti", "Al", "Al", "Al", "Al", "Al", "Al", "Al", "Al", "Al", "Al", "Al", "Al", "Al", "Al", "Al"], "cartesian_positions_angstrom": [[-0.088, 1.79, -16.835], [2.518, 7.001, -16.816], [-2.98, 1.533, -16.801], [-6.356, 11.18, -16.816], [-8.971, 5.967, -16.822], [1.216, 4.399, -16.807], [-1.681, 4.151, -16.785], [-7.674, 8.574, -16.81], [-0.36, 6.745, -16.776], [-6.093, 6.219, -16.789], [-4.797, 8.839, -16.778], [-3.224, 6.49, -16.755], [-7.394, 3.589, -16.787], [-4.541, 3.875, -16.769], [-1.921, 9.102, -16.75], [-1.474, 0.818, -15.655], [-10.357, 5.014, -15.652], [-0.42, 8.408, -15.586], [-0.182, 3.453, -15.618], [-7.758, 10.232, -15.624], [1.142, 6.054, -15.594], [-7.466, 5.248, -15.625], [-9.052, 7.608, -15.615], [-3.068, 3.189, -15.577], [-6.2, 7.887, -15.594], [-1.752, 5.805, -15.547], [-4.618, 5.534, -15.558], [-4.87, 10.483, -15.572], [-3.303, 8.145, -15.56], [-5.904, 2.903, -15.549], [-1.556, 2.479, -14.474], [1.091, 7.707, -14.429], [-8.858, 4.334, -14.461], [0.029, 0.156, -14.44], [1.314, 2.738, -14.407], [-0.251, 5.09, -14.405], [-4.728, 7.204, -14.394], [-7.576, 6.874, -14.426], [2.635, 5.326, -14.387], [-6.306, 9.553, -14.359], [-1.796, 7.463, -14.338], [-3.146, 4.845, -14.312], [-4.399, 2.211, -14.34], [-5.981, 4.552, -14.338], [-3.4, 9.803, -14.334], [-0.175, 1.8, -12.426], [2.74, 7.016, -12.426], [-10.194, 3.532, -12.41], [-3.27, 6.951, -12.356], [-1.747, 3.91, -12.286], [-7.467, 3.993, -12.341], [1.273, 4.365, -12.217], [-7.781, 8.229, -12.284], [-5.104, 8.758, -12.194], [-4.558, 3.907, -12.182], [-0.022, 7.8, -12.11], [-9.271, 5.99, -11.921], [-5.978, 6.253, -11.879], [-4.054, 1.975, -10.651], [0.095, 5.884, -10.527], [-3.811, 5.609, -10.439], [-7.925, 10.57, -10.244], [-3.948, 10.253, -10.36], [-0.043, 1.324, -10.099], [-7.732, 5.094, -10.054], [-2.104, 2.001, -9.085], [-1.956, 9.786, -9.086], [-9.786, 5.896, -8.98], [-1.86, 5.772, -9.074], [1.92, 5.987, -8.96], [-5.926, 9.959, -9.009], [-5.762, 5.909, -8.986], [-1.989, 7.806, -7.708], [-1.937, 3.889, -7.626], [1.984, 3.98, -7.651], [-5.904, 7.928, -7.671], [-5.8, 3.89, -7.626], [1.844, 7.925, -7.584], [-9.812, 3.976, -7.519], [-0.064, 0.021, -6.224], [0.026, 3.909, -6.249], [-7.794, 3.925, -6.231], [-7.841, 7.849, -6.246], [-0.08, 7.847, -6.22], [-3.878, 3.915, -6.217], [-3.933, 7.842, -6.274], [0.0, 1.96, -4.852], [0.0, 5.881, -4.852], [-7.841, 5.881, -4.852], [-7.841, 9.802, -4.852], [-3.921, 1.96, -4.852], [-3.921, 5.881, -4.852], [-3.921, 9.802, -4.852], [-5.881, 9.802, -3.465], [-9.802, 5.881, -3.465], [-5.881, 1.96, -3.465], [-5.881, 5.881, -3.465], [1.96, 5.881, -3.465], [-1.96, 1.96, -3.465], [-1.96, 5.881, -3.465], [-9.802, 3.921, -2.079], [1.96, 3.921, -2.079], [-5.881, 3.921, -2.079], [-5.881, 7.841, -2.079], [1.96, 7.841, -2.079], [-1.96, 3.921, -2.079], [-1.96, 7.841, -2.079], [-3.921, 7.841, -0.693], [-7.841, 3.921, -0.693], [0.0, 7.841, -0.693], [-3.921, 3.921, -0.693], [-7.841, 7.841, -0.693], [0.0, 0.0, -0.693], [0.0, 3.921, -0.693], [-3.921, 9.802, 0.693], [-7.841, 5.881, 0.693], [-3.921, 1.96, 0.693], [-3.921, 5.881, 0.693], [-7.841, 9.802, 0.693], [0.0, 1.96, 0.693], [0.0, 5.881, 0.693], [-1.96, 5.881, 2.079], [-5.881, 1.96, 2.079], [1.96, 5.881, 2.079], [-1.96, 1.96, 2.079], [-5.881, 5.881, 2.079], [-5.881, 9.802, 2.079], [-9.802, 5.881, 2.079], [-1.96, 7.841, 3.465], [-5.881, 3.921, 3.465], [1.96, 7.841, 3.465], [-1.96, 3.921, 3.465], [-5.881, 7.841, 3.465], [-9.802, 3.921, 3.465], [1.96, 3.921, 3.465], [0.0, 3.921, 4.852], [0.0, 7.841, 4.852], [-7.841, 7.841, 4.852], [0.0, 0.0, 4.852], [-3.921, 3.921, 4.852], [-3.921, 7.841, 4.852], [-7.841, 3.921, 4.852], [-0.025, 5.904, 6.217], [-3.881, 1.949, 6.255], [-7.817, 9.806, 6.299], [0.05, 1.968, 6.291], [-3.897, 5.875, 6.219], [-3.922, 9.766, 6.236], [-7.851, 5.915, 6.169], [-5.898, 5.885, 7.522], [-1.972, 5.921, 7.626], [1.907, 5.931, 7.615], [-1.952, 9.738, 7.607], [-9.699, 6.024, 7.68], [-1.925, 1.998, 7.693], [-5.821, 9.807, 7.744], [-6.423, 3.912, 8.709], [-8.938, 4.022, 8.766], [-2.398, 7.836, 8.983], [2.189, 7.84, 9.036], [-1.937, 3.996, 9.064], [-6.174, 7.476, 9.275], [1.788, 4.079, 9.156], [-6.058, 9.752, 10.424], [-0.247, 5.012, 10.927], [-4.421, 6.915, 10.979], [-7.601, 6.381, 11.038], [-7.975, 11.48, 11.015], [1.002, 2.292, 11.021], [-5.836, 3.901, 11.066], [-3.215, 4.328, 11.06], [0.902, 7.87, 11.096], [-8.616, 8.756, 11.049], [-1.641, 7.348, 11.159], [-8.942, 4.095, 11.185], [-3.446, 9.532, 11.133], [-1.524, 2.338, 11.15], [-4.621, 5.182, 13.108], [1.179, 5.74, 13.077], [-7.491, 4.923, 13.151], [-1.765, 5.485, 13.101], [-6.19, 7.57, 13.134], [-3.299, 7.852, 13.146], [-9.049, 7.288, 13.144], [-7.74, 9.926, 13.147], [-1.456, 0.535, 13.17], [-0.169, 3.165, 13.195], [-10.402, 4.66, 13.171], [-5.944, 2.543, 13.202], [-4.898, 10.192, 13.177], [-3.046, 2.846, 13.159], [-0.423, 8.093, 13.244], [-6.1, 5.909, 14.331], [-3.239, 6.163, 14.331], [-7.672, 8.254, 14.343], [-0.342, 6.424, 14.34], [1.231, 4.099, 14.347], [2.529, 6.693, 14.344], [-8.984, 5.632, 14.362], [-4.808, 8.518, 14.356], [-1.68, 3.828, 14.355], [-7.412, 3.279, 14.384], [-4.545, 3.553, 14.367], [-0.089, 1.49, 14.386], [-1.929, 8.767, 14.422], [-6.376, 10.875, 14.393], [-2.952, 1.206, 14.409], [-4.723, 6.86, 15.542], [-7.591, 6.602, 15.546], [-6.027, 4.256, 15.56], [-9.156, 8.961, 15.543], [-0.269, 4.785, 15.546], [-3.161, 4.516, 15.546], [-1.846, 7.102, 15.562], [-6.296, 9.207, 15.557], [-10.465, 6.353, 15.564], [1.046, 7.375, 15.564], [-8.907, 3.993, 15.578], [-3.426, 9.468, 15.579], [-7.862, 11.576, 15.581], [-4.456, 1.907, 15.585], [-1.581, 2.171, 15.583], [-4.942, 10.171, 17.834], [-7.544, 4.954, 17.829], [-10.425, 4.693, 17.833], [-1.538, 0.506, 17.834], [-6.234, 7.557, 17.825], [-9.105, 7.303, 17.825], [-0.218, 3.125, 17.831], [-3.102, 2.865, 17.835], [-5.983, 2.599, 17.833], [-7.81, 9.914, 17.829], [1.084, 5.726, 17.826], [-1.794, 5.462, 17.827], [-4.669, 5.212, 17.823], [-0.491, 8.078, 17.832], [-3.367, 7.81, 17.827], [-3.411, 9.485, 20.097], [-6.026, 4.259, 20.098], [-8.9, 3.998, 20.1], [-7.854, 11.578, 20.1], [-4.72, 6.872, 20.097], [-7.593, 6.612, 20.1], [-10.468, 6.352, 20.098], [-1.581, 2.169, 20.098], [-4.457, 1.906, 20.1], [-6.286, 9.224, 20.1], [-9.162, 8.963, 20.1], [-0.275, 4.783, 20.1], [-3.151, 4.521, 20.099], [1.032, 7.396, 20.1], [-1.844, 7.132, 20.099], [-7.409, 3.303, 21.296], [-6.103, 5.918, 21.298], [-8.978, 5.657, 21.297], [-0.091, 1.475, 21.297], [-4.796, 8.531, 21.298], [-7.671, 8.271, 21.298], [1.216, 4.089, 21.298], [-1.66, 3.827, 21.297], [-4.535, 3.565, 21.297], [-6.364, 10.883, 21.297], [2.522, 6.702, 21.297], [-0.352, 6.441, 21.298], [-3.228, 6.179, 21.296], [-2.966, 1.213, 21.298], [-1.921, 8.792, 21.297], [-4.873, 10.19, 22.494], [-7.487, 4.962, 22.494], [-10.362, 4.702, 22.496], [-1.475, 0.519, 22.495], [-6.18, 7.576, 22.495], [-9.056, 7.315, 22.495], [-0.168, 3.133, 22.495], [-3.044, 2.872, 22.495], [-5.919, 2.61, 22.495], [-7.749, 9.929, 22.496], [1.138, 5.747, 22.496], [-1.738, 5.485, 22.495], [-4.611, 5.224, 22.495], [-0.43, 8.099, 22.494], [-3.305, 7.837, 22.496], [-3.35, 9.499, 24.764], [-5.963, 4.272, 24.763], [-8.84, 4.01, 24.764], [-7.794, 11.591, 24.764], [-4.657, 6.885, 24.764], [-7.532, 6.624, 24.763], [-10.408, 6.363, 24.764], [-1.52, 2.181, 24.764], [-4.396, 1.919, 24.764], [-6.226, 9.239, 24.764], [-9.1, 8.977, 24.764], [-0.214, 4.795, 24.764], [-3.089, 4.534, 24.765], [1.094, 7.408, 24.764], [-1.781, 7.147, 24.765], [-4.871, 10.194, 27.033], [-7.484, 4.967, 27.032], [-10.361, 4.706, 27.033], [-1.474, 0.523, 27.035], [-6.178, 7.58, 27.032], [-9.054, 7.319, 27.034], [-0.167, 3.137, 27.034], [-3.04, 2.875, 27.034], [-5.916, 2.614, 27.032], [-7.747, 9.933, 27.034], [1.14, 5.75, 27.033], [-1.734, 5.489, 27.035], [-4.609, 5.228, 27.034], [-0.426, 8.103, 27.035], [-3.302, 7.841, 27.034], [-7.407, 3.31, 28.23], [-6.1, 5.924, 28.23], [-8.976, 5.662, 28.229], [-0.088, 1.48, 28.232], [-4.793, 8.537, 28.23], [-7.669, 8.276, 28.23], [1.218, 4.093, 28.232], [-1.656, 3.832, 28.232], [-4.53, 3.57, 28.231], [-6.362, 10.89, 28.23], [2.526, 6.707, 28.232], [-0.348, 6.445, 28.232], [-3.223, 6.184, 28.232], [-2.962, 1.218, 28.234], [-1.916, 8.797, 28.231], [-3.405, 9.492, 29.426], [-6.021, 4.266, 29.428], [-8.898, 4.005, 29.427], [-7.851, 11.586, 29.431], [-4.713, 6.879, 29.428], [-7.591, 6.619, 29.426], [-10.465, 6.356, 29.43], [-1.578, 2.175, 29.431], [-4.451, 1.912, 29.43], [-6.284, 9.232, 29.428], [-9.159, 8.971, 29.431], [-0.271, 4.787, 29.431], [-3.145, 4.526, 29.431], [1.036, 7.401, 29.433], [-1.837, 7.139, 29.432], [-4.913, 10.19, 31.684], [-7.536, 4.953, 31.688], [-10.42, 4.698, 31.702], [-1.535, 0.52, 31.709], [-6.23, 7.568, 31.687], [-9.114, 7.311, 31.698], [-0.225, 3.129, 31.712], [-3.091, 2.867, 31.707], [-5.961, 2.605, 31.692], [-7.812, 9.935, 31.692], [1.072, 5.747, 31.707], [-1.785, 5.473, 31.707], [-4.658, 5.212, 31.697], [-0.477, 8.094, 31.705], [-3.348, 7.829, 31.695]]}}], "notes_on_the_results": {"notes": ["a negative interface energy may mean that the two crystals gain by reacting, or may come from where a free chemical potential was put in its range. The barrier is that of the arrangements found, and another search could give a different one", "the search could add or remove atoms at the chemical potentials given, as if from a reservoir, and the interface energy includes what that gained; had the two crystals been their only source, with pure elements left over, the same cells would give 1.86 J/m², or less if those elements reacted in turn"]}, "run_times": ["structure search with the learned potential PET-MAD, 2 runs (233 to 357 atoms): 1,830 to 2,031 s each on 16 vCPUs (AMD EPYC).", "r²SCAN relaxation in our DFT code (233 atoms): 669 s on 16 vCPUs (AMD EPYC).", "r²SCAN single point in our DFT code (233 atoms): 757 s on 60 vCPUs (Intel Xeon).", "r²SCAN relaxation in our DFT code (357 atoms): 896 s on 60 vCPUs (Intel Xeon).", "r²SCAN single point in our DFT code (357 atoms): 459 s on 60 vCPUs (AMD EPYC)."]}